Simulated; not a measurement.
{"formula": "NaLi2IrCl6", "space_group": "R3", "property": "spin–orbit splittings at the band edges", "method": {"name": "r²SCAN with spin–orbit coupling", "program": "dft", "known_error": "In our tests on 11 semiconductors with no atom heavier than tellurium, r²SCAN's split-off energies were typically 5% under the measured ones (in Carrier and Wei, arXiv:cond-mat/0403409), while its gaps are usually too narrow, and its spin splittings have had only one test against measurement (Sakano et al., arXiv:1205.3005)."}, "notes": ["The bands, and so the gap, were made self-consistent with spin–orbit coupling, with no atom moved.", "Coordinates of k are in the reciprocal axes of the conventional cell.", "The remaining notes are on the crystal's structure and ground state.", "In our tests on compounds of Rh, Ir, Pd, Pt or Au with oxygen or a halogen, the gap in r²SCAN was typically 30 to 50% narrower than HSE06's, which may itself be too wide.", "With spin–orbit coupling a gap in r²SCAN is usually too narrow, so it needn't be nearer the real one than the gap without."], "caution": "Some of these results are doubtful; see the notes after them.", "values": {"r²SCAN_gap_without_the_coupling_eV": 2.47, "r²SCAN_gap_with_the_coupling_eV": 2.33, "valence_top_at": "near k = (0.17, 0.21, 1.33)", "conduction_bottom_at": "near k = (0.17, 0.25, 1.04)", "valence_spin_splitting_meV": 22, "conduction_spin_splitting_meV": 10}, "structure": {"cell": {"a": 6.354, "c": 17.605}, "sites": [["Na", "3a", 0, 0, 0], ["Li", "3a", 0, 0, 0.1896], ["Li", "3a", 0, 0, 0.7046], ["Ir", "3a", 0, 0, 0.5123], ["Cl", "9b", 0.0251, 0.3514, 0.1042], ["Cl", "9b", 0.0499, 0.6883, 0.2594]], "relaxed_in": "r²SCAN", "starting_structure": "a calculated one from the Alexandria database"}, "ground_state": {"method": "r²SCAN", "program": "dft", "energy_above_hull_meV_per_atom": 36, "magnetic_order": "none"}, "notes_on_the_results": {"notes": ["Without the coupling, the valence edge at the zone-boundary point k = (0, 0.5, 1) has three levels within 447 meV. With it, the second pair of levels there lies 521 meV lower than the first, and the third 821 meV lower. The closest fit to one threefold level has a split-off energy of 586 meV, with the reverse of the coupling's sign in p orbitals. That doesn't count as a value, since levels so far apart may be unrelated, and fit by chance.", "Without the coupling, the conduction edge isn't a threefold level that lies clear of the other bands, so it gets no split-off energy.", "Spins at the valence edge: the band's two branches lie 22 meV apart. The edge is a valley away from the k-points at which time reversal makes them meet, so it has no linear coefficient. Of such points the band comes nearest to the edge at the zone-boundary point k = (0, 0.5, 1), 23 meV lower, near which its branches part by 2αk, with α of 0.08 eV Å roughly along [1 1 0], under 0.05 roughly along [1 −3 1], and next to nothing at right angles to both.", "Spins at the conduction edge: the band's two branches lie 9.7 meV apart. The edge is a valley away from the k-points at which time reversal makes them meet, so it has no linear coefficient. Of such points the band comes nearest to the edge at the zone-boundary point k = (0, 0.5, 1), 20 meV higher, near which its branches part by 2αk, with α of 0.07 eV Å roughly along [1 0 0], under 0.05 roughly along [1 3 1], and next to nothing at right angles to both."]}, "run_times": {"this_property": ["r²SCAN+SOC single point with band energies (10 atoms, 4×4×4 k-mesh, with a search for the band edges over many further k-points): 32 s on 16 vCPUs (Intel Xeon)."]}}